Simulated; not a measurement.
{"material": "Pd(001) on Sr-ended SrVO₃(001) (cubic perovskite structure)", "family": "metal films on metallic oxides", "design": {"metal": "Pd(001)", "substrate": "SrVO3(001):Sr"}, "interface": "Pd(001) on Sr-ended SrVO₃(001) (cubic perovskite structure)", "metal_structure": "fcc", "model": "A clean film on a clean face, at 0 K. It is strained to a common cell with at least six of its atoms to a layer, and never to a smaller one or a multiple of that, even where the two lattices match, so it usually meets the face at many different sites. The work of adhesion is the work to part them, or twice the metal's surface energy if that is less. The contact angle follows from it by the Young–Dupré equation.", "method": "r²SCAN+rVV10 with PAW at 450 eV, in the DFT code. The learned potential PET-MAD searched for the face's reconstruction and the film's placing, and DFT relaxed the lowest that it found, with the ceramic's lower half held and the film's outer layers rigid. There is no dipole correction. Each material's crystal and surface energy, and an insulator's band edges, were calculated once beforehand, and aren't among this design's timed runs.", "check_against_measurements": {"summary": "No measurement of wetting was found for these crystals, so the values are unchecked. On insulating oxides and halides, the same method's changes were 0.73 J/m² off, against 0.84 for predicting none.", "properties": {}}, "warnings": ["This face's ending names its highest atoms, or an ionic crystal's highest cation, which needn't make up its whole outer plane."], "caution": "Some of these results are doubtful; see the notes after them.", "work_of_adhesion_J_per_m2": 1.45, "work_to_part_J_per_m2": 1.45, "work_to_part_before_sides_relax_J_per_m2": 1.84, "work_to_part_by_PET_MAD_J_per_m2": 1.05, "given_back_as_sides_relax_J_per_m2": {"film": 0.02, "ceramic": 0.38}, "contact_angle_degrees": 108, "metal_surface_energy_J_per_m2": 2.1, "ceramic_surface_energy_mean_of_both_faces_J_per_m2": 1.51, "first_layer_above_highest_ceramic_atom_angstrom": 2.82, "first_layer_to_nearest_ceramic_atom": {"Pd–Sr": {"least_angstrom": 2.94, "mean_angstrom": 3.22, "film_atoms": 10, "film_atoms_near_the_least": 7, "near_means_within_angstrom": 0.35}, "Pd–O": {"least_angstrom": 2.78, "mean_angstrom": 3.3, "film_atoms": 10, "film_atoms_near_the_least": 2, "near_means_within_angstrom": 0.35}, "Pd–V": {"least_angstrom": 4.58, "mean_angstrom": 4.95, "film_atoms": 10, "film_atoms_near_the_least": 5, "near_means_within_angstrom": 0.35}}, "in_the_top_angstrom_of_a_cell_of_the_bare_face": "1 O and 1 Sr", "area_angstrom2": 72.9, "film_principal_strains": [-0.019, -0.019], "angle_as_laid_between_film_shortest_in_plane_bond_and_face_shortest_repeat_degrees": 8.1, "k_mesh": [3, 3, 1], "crystals": ["SrVO₃ is indexed in Pm-3m, with a = 3.818 Å, as DFT relaxed it. It started from the Crystallography Open Database's entry 1512117, which PET-MAD relaxed first."], "structure_relaxed_by_PET_MAD": {"cell_angstrom": [[3.818, 7.636, 0.0], [-7.636, 3.818, 0.0], [0.0, 0.0, 29.399]], "elements": ["Sr", "Sr", "Sr", "Sr", "Sr", "O", "O", "O", "O", "O", "V", "V", "V", "V", "V", "O", "O", "O", "O", "O", "O", "O", "O", "O", "O", "Sr", "Sr", "Sr", "Sr", "Sr", "O", "O", "O", "O", "O", "V", "V", "V", "V", "V", "O", "O", "O", "O", "O", "O", "O", "O", "O", "O", "Sr", "Sr", "Sr", "Sr", "Sr", "O", "O", "O", "O", "O", "V", "V", "V", "V", "V", "O", "O", "O", "O", "O", "O", "O", "O", "O", "O", "Pd", "Pd", "Pd", "Pd", "Pd", "Pd", "Pd", "Pd", "Pd", "Pd", "Pd", "Pd", "Pd", "Pd", "Pd", "Pd", "Pd", "Pd", "Pd", "Pd", "Pd", "Pd", "Pd", "Pd", "Pd", "Pd", "Pd", "Pd", "Pd", "Pd", "Pd", "Pd", "Pd", "Pd", "Pd", "Pd", "Pd", "Pd", "Pd", "Pd"], "positions_angstrom": [[-3.822, 3.838, 15.102], [-3.823, 7.626, 15.091], [-3.819, 11.458, 15.104], [0.013, 3.83, 15.099], [-0.001, 7.647, 15.106], [-1.92, 1.907, 14.981], [-1.895, 5.734, 14.979], [-1.905, 9.537, 14.98], [-5.727, 5.734, 15.011], [1.902, 5.742, 14.979], [-1.912, 1.915, 13.209], [-1.908, 5.732, 13.204], [-1.911, 9.55, 13.209], [-5.731, 5.732, 13.214], [1.907, 5.735, 13.202], [-0.001, 9.55, 13.126], [-3.819, 5.73, 13.144], [-3.817, 9.549, 13.134], [0.002, 1.913, 13.144], [0.002, 5.73, 13.121], [-1.909, 3.821, 13.134], [-1.91, 7.638, 13.124], [-5.728, 3.824, 13.145], [-5.727, 7.637, 13.14], [1.91, 7.641, 13.123], [-3.819, 3.82, 11.228], [-3.82, 7.637, 11.227], [-0.0, 0.002, 11.227], [-0.002, 3.818, 11.227], [-0.001, 7.64, 11.227], [-1.904, 1.914, 11.213], [-1.914, 5.726, 11.213], [-1.911, 9.551, 11.213], [-5.727, 5.727, 11.221], [1.912, 5.724, 11.214], [-1.909, 1.909, 9.314], [-1.909, 5.727, 9.314], [-1.909, 9.545, 9.314], [-5.727, 5.727, 9.314], [1.909, 5.727, 9.314], [-3.818, 1.909, 9.314], [-3.818, 5.727, 9.314], [-3.818, 9.545, 9.314], [0.0, 1.909, 9.314], [0.0, 5.727, 9.314], [-1.909, 3.818, 9.314], [-1.909, 7.636, 9.314], [-5.727, 3.818, 9.314], [1.909, 3.818, 9.314], [1.909, 7.636, 9.314], [-3.815, 3.817, 7.322], [-3.815, 7.635, 7.322], [-7.633, 3.817, 7.322], [0.003, 3.817, 7.322], [0.003, 7.635, 7.322], [-1.907, 1.906, 7.396], [-1.907, 5.724, 7.396], [-1.907, 9.542, 7.396], [-5.725, 5.724, 7.396], [1.91, 5.724, 7.396], [-1.907, 1.912, 5.61], [-1.907, 5.73, 5.61], [-1.907, 9.548, 5.61], [-5.725, 5.73, 5.61], [1.911, 5.73, 5.61], [-3.812, 1.912, 5.5], [-3.812, 5.73, 5.5], [-3.812, 9.548, 5.5], [0.006, 1.912, 5.5], [0.006, 5.73, 5.5], [-1.897, 3.811, 5.5], [-1.897, 7.629, 5.5], [-5.715, 3.811, 5.5], [-5.715, 7.629, 5.5], [1.92, 7.629, 5.5], [-4.26, 16.562, 17.934], [-4.651, 13.876, 17.883], [-5.042, 11.209, 17.958], [-1.581, 16.183, 17.858], [-6.92, 16.921, 17.882], [-7.314, 14.222, 17.962], [-7.694, 11.578, 18.065], [-1.963, 13.488, 17.734], [-9.982, 14.63, 17.901], [-6.521, 19.606, 17.93], [-2.732, 17.656, 19.962], [-3.111, 14.992, 19.884], [-3.465, 12.35, 19.9], [-3.881, 9.674, 19.93], [-5.439, 18.068, 19.961], [-5.782, 15.4, 19.933], [-6.139, 12.73, 19.97], [-8.107, 18.462, 19.882], [-8.455, 15.815, 19.9], [-8.849, 13.137, 19.969], [-4.261, 16.548, 21.953], [-4.643, 13.875, 21.953], [-5.025, 11.203, 21.953], [-1.589, 16.166, 21.953], [-6.934, 16.93, 21.953], [-7.315, 14.257, 21.953], [-7.697, 11.585, 21.953], [-1.97, 13.494, 21.953], [-9.988, 14.639, 21.953], [-6.552, 19.602, 21.953], [-2.734, 17.693, 23.899], [-3.116, 15.021, 23.899], [-3.498, 12.348, 23.899], [-3.879, 9.676, 23.899], [-5.406, 18.075, 23.899], [-5.788, 15.402, 23.899], [-6.17, 12.73, 23.899], [-8.079, 18.457, 23.899], [-8.461, 15.784, 23.899], [-8.842, 13.112, 23.899]]}, "structure_relaxed_by_DFT": {"cell_angstrom": [[3.818, 7.636, 0.0], [-7.636, 3.818, 0.0], [0.0, 0.0, 29.399]], "elements": ["Sr", "Sr", "Sr", "Sr", "Sr", "O", "O", "O", "O", "O", "V", "V", "V", "V", "V", "O", "O", "O", "O", "O", "O", "O", "O", "O", "O", "Sr", "Sr", "Sr", "Sr", "Sr", "O", "O", "O", "O", "O", "V", "V", "V", "V", "V", "O", "O", "O", "O", "O", "O", "O", "O", "O", "O", "Sr", "Sr", "Sr", "Sr", "Sr", "O", "O", "O", "O", "O", "V", "V", "V", "V", "V", "O", "O", "O", "O", "O", "O", "O", "O", "O", "O", "Pd", "Pd", "Pd", "Pd", "Pd", "Pd", "Pd", "Pd", "Pd", "Pd", "Pd", "Pd", "Pd", "Pd", "Pd", "Pd", "Pd", "Pd", "Pd", "Pd", "Pd", "Pd", "Pd", "Pd", "Pd", "Pd", "Pd", "Pd", "Pd", "Pd", "Pd", "Pd", "Pd", "Pd", "Pd", "Pd", "Pd", "Pd", "Pd", "Pd"], "positions_angstrom": [[-3.84, 3.829, 15.071], [-3.828, 7.619, 15.072], [-3.816, 11.47, 15.072], [0.014, 3.817, 15.074], [-0.0, 7.634, 15.062], [-1.912, 1.914, 14.956], [-1.909, 5.723, 14.957], [-1.912, 9.543, 14.954], [-5.73, 5.728, 14.973], [1.912, 5.727, 14.959], [-1.912, 1.914, 13.186], [-1.91, 5.725, 13.185], [-1.914, 9.544, 13.186], [-5.731, 5.728, 13.169], [1.91, 5.728, 13.185], [-0.003, 9.546, 13.121], [-3.821, 5.726, 13.126], [-3.82, 9.545, 13.118], [-0.002, 1.912, 13.124], [0.0, 5.727, 13.123], [-1.911, 3.819, 13.117], [-1.911, 7.634, 13.121], [-5.731, 3.819, 13.125], [-5.728, 7.635, 13.125], [1.908, 7.637, 13.123], [-3.818, 3.815, 11.223], [-3.816, 7.637, 11.223], [-0.004, -0.001, 11.223], [-0.003, 3.821, 11.222], [-0.001, 7.637, 11.225], [-1.909, 1.909, 11.218], [-1.91, 5.727, 11.218], [-1.91, 9.545, 11.218], [-5.728, 5.727, 11.229], [1.908, 5.727, 11.219], [-1.909, 1.909, 9.314], [-1.909, 5.727, 9.314], [-1.909, 9.545, 9.314], [-5.727, 5.727, 9.314], [1.909, 5.727, 9.314], [-3.818, 1.909, 9.314], [-3.818, 5.727, 9.314], [-3.818, 9.545, 9.314], [0.0, 1.909, 9.314], [0.0, 5.727, 9.314], [-1.909, 3.818, 9.314], [-1.909, 7.636, 9.314], [-5.727, 3.818, 9.314], [1.909, 3.818, 9.314], [1.909, 7.636, 9.314], [-3.815, 3.817, 7.322], [-3.815, 7.635, 7.322], [-7.633, 3.817, 7.322], [0.003, 3.817, 7.322], [0.003, 7.635, 7.322], [-1.907, 1.906, 7.396], [-1.907, 5.724, 7.396], [-1.907, 9.542, 7.396], [-5.725, 5.724, 7.396], [1.91, 5.724, 7.396], [-1.907, 1.912, 5.61], [-1.907, 5.73, 5.61], [-1.907, 9.548, 5.61], [-5.725, 5.73, 5.61], [1.911, 5.73, 5.61], [-3.812, 1.912, 5.5], [-3.812, 5.73, 5.5], [-3.812, 9.548, 5.5], [0.006, 1.912, 5.5], [0.006, 5.73, 5.5], [-1.897, 3.811, 5.5], [-1.897, 7.629, 5.5], [-5.715, 3.811, 5.5], [-5.715, 7.629, 5.5], [1.92, 7.629, 5.5], [-4.258, 16.558, 17.909], [-4.657, 13.868, 17.868], [-5.036, 11.198, 17.923], [-1.587, 16.172, 17.851], [-6.917, 16.927, 17.866], [-7.315, 14.244, 17.936], [-7.694, 11.586, 18.003], [-1.968, 13.48, 17.747], [-9.985, 14.618, 17.882], [-6.535, 19.598, 17.916], [-2.73, 17.666, 19.914], [-3.104, 14.996, 19.858], [-3.474, 12.352, 19.867], [-3.882, 9.668, 19.896], [-5.424, 18.067, 19.916], [-5.781, 15.401, 19.897], [-6.147, 12.729, 19.922], [-8.099, 18.448, 19.86], [-8.464, 15.805, 19.87], [-8.847, 13.126, 19.924], [-4.259, 16.545, 21.897], [-4.64, 13.872, 21.897], [-5.022, 11.2, 21.897], [-1.586, 16.163, 21.897], [-6.931, 16.926, 21.897], [-7.313, 14.254, 21.897], [-7.695, 11.582, 21.897], [-1.968, 13.49, 21.897], [-9.985, 14.636, 21.897], [-6.549, 19.599, 21.897], [-2.732, 17.69, 23.843], [-3.113, 15.018, 23.843], [-3.495, 12.345, 23.843], [-3.877, 9.673, 23.843], [-5.404, 18.072, 23.843], [-5.786, 15.399, 23.843], [-6.168, 12.727, 23.843], [-8.076, 18.454, 23.843], [-8.458, 15.781, 23.843], [-8.84, 13.109, 23.843]]}, "notes_on_the_results": {"known_limit": "There is no Hubbard U, and no spin unless the metal is a magnet, so the oxide's metal ions at the cut face may be poorly described. "}, "run_times": ["search of a film's placings with PET-MAD (115 atoms): 85 s on 16 vCPUs (AMD EPYC).", "r²SCAN+rVV10 relaxation of a slab, 5 runs (40 to 115 atoms): 28 to 250 s each on 16 vCPUs (AMD EPYC)."]}